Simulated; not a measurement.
{"formula": "SbSBr", "space_group": "Pnma", "property": "electric field gradients and quadrupole couplings", "method": {"name": "r²SCAN+rVV10", "program": "dft", "known_error": "In our tests on 74 crystals, 83 quadrupole couplings of various elements lay typically 10% from the measured ones, and within 25% four times in five, though small ones can be far off."}, "notes": ["The gradients are for atoms at rest. Vzz is the tensor's principal value of largest size. A coupling is the size of eQVzz/h, for the isotope's tabulated quadrupole moment Q (Stone, IAEA, INDC(NDS)-0833, 2021).", "Spin–orbit coupling is left out, which can move the gradients at and beside Sb. In our tests it moved some heavy elements' by next to nothing, and Bi's in Bi₂Se₃ by over half.", "The remaining notes are on the crystal's structure and ground state.", "The gap in r²SCAN+rVV10 is typically 20 to 30% too narrow, by our tests."], "caution": "Some of these results are doubtful; see the notes after them.", "values": {"sites": {"Sb": {"Vzz_1e21_V_per_m2": -22.3, "asymmetry": 0.16, "isotope": "121Sb", "quadrupole_coupling_size_MHz": 292, "highest_NQR_line_MHz": 87.3}, "S": {"Vzz_1e21_V_per_m2": 6.18, "asymmetry": 0.95, "isotope": "33S", "quadrupole_coupling_size_MHz": 10.4, "highest_NQR_line_MHz": 5.93}, "Br": {"Vzz_1e21_V_per_m2": -20.9, "asymmetry": 0.4, "Vzz_axis": "at 87° to its shortest bond (to Sb)", "isotope": "79Br", "quadrupole_coupling_size_MHz": 156, "highest_NQR_line_MHz": 80.1}}}, "structure": {"cell": {"a": 8.332, "b": 3.948, "c": 9.774}, "sites": [["Sb", "4c", 0.1199, 0.25, 0.1331], ["S", "4c", 0.339, 0.25, 0.4531], ["Br", "4c", 0.0129, 0.25, 0.6762]], "relaxed_in": "r²SCAN+rVV10", "starting_structure": "a measured one from the Crystallography Open Database"}, "ground_state": {"method": "r²SCAN+rVV10", "program": "dft", "energy_above_hull_meV_per_atom": 0, "magnetic_order": "none"}, "notes_on_the_results": {"notes": ["By Löwdin's projections, Br's p orbital along the axis of Vzz holds 1.93 electrons, and the two across it 1.73 each on average. These counts move charge from anions to cations, so they compare only between sites with like neighbours, and to about 0.03 electron. In our tests such counts followed large changes of a gradient, but not always those of about 10%.", "Where the asymmetry is near 1, Vzz's sign and axis say little."]}, "run_times": {"this_property": ["r²SCAN+rVV10 single point with electric field gradients (12 atoms, 126 k-points): 25 s on 4 vCPUs (AMD EPYC).", "r²SCAN+rVV10 single point (12 atoms, 126 k-points): 25 s on 4 vCPUs (AMD EPYC).", "Together these used 3.3 vCPU-minutes."]}}